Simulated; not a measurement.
{"formula": "FeRh2S4", "space_group": "Fd-3m", "property": "surface energy and band edges", "of": {"face": "(1 1 1)", "termination": "half a plane of Rh, with S at 1.25 Å beneath it as cut"}, "method": {"name": "r²SCAN on a slab", "program": "dft", "known_error": "Magnets with a gap are untested, and on ten faces of other crystals ionisation energies were on average 0.8 eV too low in r²SCAN and 0.4 eV off in HSE06, and up to 1.7 and 1.1 too low."}, "notes": ["The slab was started in the crystal's magnetic order, and no other was tried at the face.", "The band edges given are the crystal's own.", "The surface stress is rough: in our test on one face of a metal, it went from 0.8 to 1.9 N/m with the mesh and the thickness.", "The moments are sizes, for each element's outermost atoms, however deep those lie. Each is within a sphere whose radius is about 0.4 of its atom's shortest bond, so a change in that bond at the face changes the value by that alone.", "The cut leaves half of one plane on each side, and a face that ends in a whole plane can have very different values.", "The cut breaks 21.2 Rh–S (2.38 Å) bonds per nm², for the two new faces together.", "The slab's atoms weren't shaken in DFT, so any distortion that orders the orbitals at the face may have been missed. In our tests with a U on six faces whose ions have a choice of orbitals, shaking lowered two surface energies, by 12 and 23%.", "The slab is bare and stoichiometric. A learned potential (PET-OMat) chose its cut and starting positions, from which r²SCAN relaxed it, with its middle held. A reconstruction may have been missed.", "The remaining notes are on the crystal's structure and ground state.", "r²SCAN's large moments can open a gap in a chalcogenide or pnictide of Fe, Co or Ni that is really a metal, as FeSe is, though a real gap may also be over twice as wide.", "r²SCAN can choose the wrong magnetic order, or give one to a crystal that really has none."], "caution": "Some of these results are doubtful; see the notes after them.", "structure": {"origin_choice": 2, "cell": {"a": 9.891}, "sites": [["Fe", "8a", 0.125, 0.125, 0.125], ["Rh", "16d", 0.5, 0.5, 0.5], ["S", "32e", 0.2602, 0.2602, 0.2602]], "relaxed_in": "r²SCAN", "starting_structure": "a calculated one from the Materials Project", "slab": {"atoms": 84, "thickness_A": 17.1, "surface_cell": {"a": 7.01, "b": 12.09, "gamma": 90.0}}}, "values": {"surface_energy_J_per_m2": 1.18, "ionisation_energy_eV": 5.8, "electron_affinity_eV": 5.53, "work_function_eV": 5.66, "gap_at_face_eV": 0.0, "tensile_surface_stress_averaged_over_directions_N_per_m": -0.7, "outer_atoms_move_out_from_slab_middle_A": {"Rh": {"least": -2.21, "greatest": -1.74}}, "moment_within_spheres_of_topmost_atoms_μB": {"Fe": 3.06}, "their_moment_within_spheres_in_the_crystal_μB": {"Fe": 3.11}}, "ground_state": {"method": "r²SCAN", "program": "dft", "energy_above_hull_meV_per_atom": 0, "magnetic_order": "antiferromagnetic", "kind_of_order_is_decided_in_this_method": false}, "notes_on_the_results": {"notes": ["Relaxing forms new Rh–S bonds of 2.30 Å in place of severed ones.", "It moves Rh atoms by up to 2.2 Å, so the values are of a face that has rearranged, and may no longer end as it was cut.", "The slab has no gap. That may be because its faces have states of their own, but also because its d or f electrons have filled other orbitals than in the crystal, so all its values are doubtful.", "A calculation of the band edges in HSE06 failed.", "The surface stress isn't converged with thickness: a thinner slab gives -0.3 N/m.", "Another cut of this face gives 1.0 J/m², as the mean of its two sides.", "The remaining notes are on the crystal's structure and ground state.", "Learned potentials relaxed some other structures of this formula and put them higher, and DFT didn't calculate them, so one may still be lower.", "The magnetic order is undecided, since the states that were compared may fill their orbitals differently.", "A distortion to a lower symmetry strains the crystal by up to 0.4% and shifts atoms by up to 0.01 Å, which is averaged out in the structure that is given."]}, "run_times": {"this_property": ["The learned potential PET-OMat, first guess at the structure, which DFT may not use (14 atoms): 6 s on 4 vCPUs (Intel Xeon).", "The learned potential PET-OMat, screening and relaxations of candidate slabs, 4 runs: from 1.9 min (at most 96 atoms, 1 face) to 5.2 min (at most 96 atoms, 7 faces) on 16 vCPUs, summing to 12 min.", "r²SCAN single point, 19 runs (spin-polarised): from 29 s (28 atoms, 9 k-points, cell with vacuum) to 11 min (70 atoms, 64 k-points, cell with vacuum) on 16 vCPUs, summing to 70 min.", "r²SCAN single point, 3 runs (14 atoms, spin-polarised): from 2.3 min to 3.8 min (both of those: 150 k-points) on 4 vCPUs (Intel Xeon), summing to 8.8 min.", "r²SCAN single point, 3 runs (spin-polarised, cell with vacuum): from 6.5 min (70 atoms, 48 k-points) to 18 min (84 atoms, 40 k-points) on 32 vCPUs (AMD EPYC), summing to 32 min.", "r²SCAN relaxation in a fixed cell, 12 runs (spin-polarised, cell with vacuum): from 69 s (28 atoms, 36 k-points, 4 steps) to 13 min (84 atoms, 18 k-points, 8 steps) on 16 vCPUs (AMD EPYC), summing to 66 min.", "HSE06 single point with band energies (14 atoms, 3×3×3 k-mesh, bands at 6 k-points, spin-polarised): 74 s on 16 vCPUs (AMD EPYC).", "r²SCAN single point with band energies, 2 runs (14 atoms, bands at 1 k-point, spin-polarised): 23 s (3×3×3 k-mesh) and 41 s (75 k-points) on 4 vCPUs (Intel Xeon).", "r²SCAN single point with band energies (70 atoms, 48 k-points, bands at 17 k-points, spin-polarised, cell with vacuum): 9.0 min on 32 vCPUs (AMD EPYC).", "HSE06 single point, with its SCF unconverged, 2 runs (42 atoms, 9 k-points, spin-polarised, cell with vacuum): 8.8 to 9.1 min each on 16 vCPUs (AMD EPYC).", "HSE06 single point, with its SCF unconverged (56 atoms, 6 k-points, spin-polarised, cell with vacuum): 7.1 min on 32 vCPUs (AMD EPYC).", "HSE06 single point, 2 runs (9 k-points, spin-polarised, cell with vacuum): 2.6 h (28 atoms) and 4.4 h (42 atoms) on 16 vCPUs (AMD EPYC).", "HSE06 single point, unfinished (56 atoms, 6 k-points, spin-polarised, cell with vacuum): 5.0 h on 32 vCPUs (AMD EPYC).", "HSE06 single point, unfinished (42 atoms, 9 k-points, spin-polarised, cell with vacuum): 5.0 h on 16 vCPUs (AMD EPYC).", "Together these used 423 vCPU-hours.", "These runs were for 4 cuts of its faces together."]}}